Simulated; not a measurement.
{"formula": "CdZnGe2P4", "space_group": "I-4", "property": "dielectric response", "method": {"name": "r²SCAN perturbation theory, at 0 K", "program": "dft", "known_error": "In our tests against measurements, in r²SCAN, electronic permittivities of main-group and closed-shell compounds were typically 4% too high (65 crystals), and static ones under 20 were 4% off (85, mostly measured at room temperature)."}, "notes": ["In our tests on crystals that have gaps under 1.5 eV and no Pb or Bi, the electronic permittivity was up to 40% off.", "The indices and the reflectance, at normal incidence, hold well below the gap and above the vibrations, and the polarisability is by Clausius and Mossotti's relation. A single permittivity is a mean over directions, and the single index and the reflectance follow from the mean electronic permittivity. The principal indices are listed lowest first, and the birefringence is their spread.", "Tensors have x along a and y in the plane of a and b, and a Born tensor is that of the atom at its site's listed position, with a row for each direction of the field. An element's sites are numbered in the structure's order.", "The listed frequencies are harmonic, at Γ and transverse, with each degenerate set given once. Stability away from Γ wasn't calculated.", "The static permittivity is for a cell that keeps its shape, so it leaves out any part from a piezoelectric strain.", "The remaining notes are on the crystal's structure and ground state.", "The gap in r²SCAN is typically 20 to 30% too narrow, by our tests."], "caution": "Some of these results are doubtful; see the notes after them.", "structure": {"cell": {"a": 5.594, "c": 10.817}, "sites": [["Cd", "2a", 0, 0, 0], ["Zn", "2c", 0, 0.5, 0.25], ["Ge", "2b", 0, 0, 0.5], ["Ge", "2d", 0, 0.5, 0.75], ["P", "8g", 0.2311, 0.2379, 0.6302]], "relaxed_in": "r²SCAN", "starting_structure": "a calculated one from the Open Quantum Materials Database"}, "values": {"static_permittivity": 12.8, "electronic_permittivity": 10.8, "ionic_permittivity": 2.01, "refractive_index": 3.29, "principal_refractive_indices": [3.272, 3.272, 3.316], "birefringence": 0.044, "reflectance_below_the_gap": 0.285, "electronic_polarisability_Å3_per_formula_unit": 30.9, "static_permittivity_tensor": [[12.8, 0, 0], [0, 12.8, 0], [0, 0, 12.9]], "electronic_permittivity_tensor": [[10.7, 0, 0], [0, 10.7, 0], [0, 0, 11.0]], "born_charges_e": [{"site": "Cd", "mean": 1.8, "tensor": [[1.87, 0.06, 0], [-0.06, 1.87, 0], [0, 0, 1.67]]}, {"site": "Zn", "mean": 1.8, "tensor": [[1.96, -0.03, 0], [0.03, 1.96, 0], [0, 0, 1.47]]}, {"site": "Ge1", "mean": 2.15, "tensor": [[2.01, -0.29, 0], [0.29, 2.01, 0], [0, 0, 2.42]]}, {"site": "Ge2", "mean": 2.27, "tensor": [[2.28, 0.2, 0], [-0.2, 2.28, 0], [0, 0, 2.24]]}, {"site": "P", "mean": -2.0, "tensor": [[-1.93, 0.11, -0.01], [0.07, -2.13, -0.13], [0.02, -0.03, -1.95]]}], "infrared_active_frequencies_cm-1": [80, 95, 116, 134, 190, 233, 305, 312, 350, 366, 372, 392], "permittivity_that_each_adds": [0.01, 0.0, 0.0, 0.07, 0.12, 0.0, 0.28, 0.5, 0.59, 0.02, 0.3, 0.11], "other_optical_frequencies_cm-1": [308, 320, 354], "highest_polar_longitudinal_frequency_cm-1": 399}, "ground_state": {"method": "r²SCAN", "program": "dft", "energy_above_hull_meV_per_atom": 12, "magnetic_order": "none"}, "notes_on_the_results": {"notes": ["The k-mesh may be coarse for the vibrations. It wasn't refined further, since a small error in their forces would change the static permittivity by under 4%.", "The least direct gap is only 1.42 eV in r²SCAN, whose gaps are usually too narrow, so the electronic permittivity and the figures that follow from it may be too large. In our tests r²SCAN's ε∞ was 7% above measurement in GaAs, but 29% in Cu₂O, whose band edge has d states.", "Of the 2.01 that the ions add to the mean permittivity, 0.59 comes from the vibration at 350 cm⁻¹ (kinetic energy 70% P and 26% Ge), 0.50 from that at 312 cm⁻¹ (78% P) and 0.30 from that at 372 cm⁻¹ (77% P and 23% Ge). The lowest vibration that adds 0.1 or more is at 190 cm⁻¹ (51% Ge, 29% Zn and 13% Cd), and adds 0.12. The polar vibrations' mean frequency, weighted by what each adds and taken over inverse squares, is 315 cm⁻¹. That leaves out those under 190 cm⁻¹, which together add only 0.08.", "The lowest optical vibration's kinetic energy is 45% Cd, 26% Zn, 17% P and 12% Ge, and the highest one's 81% P and 18% Ge."]}, "run_times": {"this_property": ["r²SCAN DFPT Γ-point phonons, permittivity and Born charges with their ground state (8 atoms, 128 k-points, 9×9×9 k-mesh for the density and further k-points of its own for the field's response): 1.7 min on 16 vCPUs (AMD EPYC)."]}}